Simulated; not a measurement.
{"formula": "Na2CeUSe4", "space_group": "P2/m", "property": "band gap", "method": {"name": "HSE06, without phonons or spin–orbit coupling", "program": "dft", "known_error": "We have no test on such magnets, and in our tests on four magnetic dioxides of actinides HSE06 missed the measured gap by 0.3 eV on average."}, "notes": ["Whether the gap is direct is judged in the zone of the magnetic cell, which is twice as large as the crystal's primitive cell and folds its bands.", "Spin–orbit coupling, which is left out, splits a partly filled f shell, and may change this gap markedly.", "The remaining notes are on the crystal's structure and ground state.", "r²SCAN leaves the 4f electron of trivalent Ce at the Fermi level, which can make an insulator a metal. A partly filled 4f shell has several states in r²SCAN, and a calculation can end in one that is up to 0.1 eV per atom above the lowest.", "A partly filled 5f shell has several states in r²SCAN, and a calculation can end in one that is up to 0.1 eV per atom above the lowest, with another gap and another ranking of the magnetic orders.", "The ground state's moments on uranium are the spins alone, without the orbital moments that spin–orbit coupling brings. The real moments on uranium, and their order, may be quite different, or they may vanish.", "r²SCAN puts the filled 5f levels of uranium too high and the empty ones too low, so the real gap may be much wider than r²SCAN's.", "r²SCAN+rVV10 can choose the wrong magnetic order, or give one to a crystal that really has none."], "structure": {"cell": {"a": 7.394, "b": 4.272, "c": 7.287, "beta": 109.74}, "sites": [["Na", "1a", 0, 0, 0], ["Na", "1e", 0.5, 0.5, 0], ["Ce", "1f", 0, 0.5, 0.5], ["U", "1g", 0.5, 0, 0.5], ["Se", "2m", 0.2497, 0, 0.7407], ["Se", "2n", 0.256, 0.5, 0.2602]], "relaxed_in": "r²SCAN+rVV10", "starting_structure": "a calculated one from the Alexandria database"}, "values": {"band_gap_eV": 1.17, "gap_type": "direct", "least_direct_gap_eV": 1.17, "band_gap_with_spin_orbit_eV": null}, "ground_state": {"method": "r²SCAN+rVV10", "program": "dft", "energy_above_hull_meV_per_atom": 3, "band_gap_eV": 0.44, "band_gap_with_spin_orbit_eV": 0.3, "magnetic_order": "antiferromagnetic"}, "notes_on_the_results": {"notes": ["HSE06 with spin–orbit coupling isn't set up here for magnets. The change that the coupling makes in r²SCAN+rVV10 would leave a gap of 1.03 eV, but what it does to this partly filled shell there needn't hold in HSE06."]}, "run_times": {"this_property": ["HSE06 single point with band energies, with its SCF unconverged, 2 runs (16 atoms, 3×3×3 k-mesh, bands at 8 k-points, spin-polarised): 3.2 to 4.9 min each on 32 vCPUs (Intel Xeon).", "PBEsol+U single point, 2 runs (16 atoms, 8 k-points, spin-polarised): 39 s to 11 min each on 4 vCPUs (Intel Xeon).", "PBEsol+U search for the lowest filling of the orbitals (16 atoms, 8 k-points, spin-polarised, light settings): 7.6 min on 4 vCPUs (Intel Xeon).", "HSE06 single point with band energies (16 atoms, 3×3×3 k-mesh, bands at 8 k-points, spin-polarised): 24 min on 32 vCPUs (Intel Xeon).", "Together these used 18 vCPU-hours."]}}